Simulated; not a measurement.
{"subject": "A step of wet etching: the Ge–Si bond of GeH(SiH₃)(OH)–SiH₃, attacked in water by HO₂⁻, as an oxidant, with 3 further water molecules", "context": "The cluster is a free molecule that stands for one site of SiGe, with no lattice to hold it. The etchant is met in the SC-1 clean. Clusters and etchants are crossed systematically, so this needn't be a workable etch, and one step's rate isn't a film's etch rate.", "cluster_smiles": "[OH][GeH:1]([SiH3])[SiH3:2]", "etchant_smiles": "[O-:3][OH:4]", "numbered_atoms": "1 is the centre, 2 leaves it, and 3 or an atom like it attacks, and parts from 4. Protons on N, O, S and halogens are free to move, so the names are of the starting forms.", "total_charge": -1, "method": {"search": "A learned potential (OrbMol-v2), with a correction for the solvent that we fitted to DFT, searched at random for the complexes, intermediates and saddles, with protons passing directly or by way of the other molecules. It kept only paths on which the named etchant breaks the named bond, though a water may bind the centre too, and which leave the cluster's other bonds whole. So an attack by another of the molecules, on another bond or on a capping group may be faster. Most of that search ran on a quicker network that we taught to copy the potential, which then refined the lowest. All structures are closed shells, so no path by way of radicals, or of the solid's own electrons and holes, was searched.", "structures_and_vibrations": "B3LYP-D4 in PySCF, in a C-PCM continuum of water with SMD's radii (but at least 2 Å for metals), then converged the lowest candidates, followed each saddle downhill to both its ends by relaxations in short steps, and gave the vibrations, by differences of its forces. Its basis is def2-SVP on H to F, and def2-TZVP on heavier atoms without the main groups' f functions, with diffuse functions on N, chalcogens and halogens. Every structure, vibration and energy here is from DFT or beyond. ", "energies": "Final energies are single points by PySCF, in the def2-TZVPD basis with density fitting, in SMD's continuum of water at 25 °C, with SMD18's radii for Br and I and at least 2 Å for each metal. Elements past Kr have def2's scalar-relativistic core potentials, and there is no other relativity, no spin–orbit coupling and no counterpoise correction. The second continuum is C-PCM, with 1.2 times the van der Waals radii (1.32 Å for H, and at least 2.4 Å for metals) and no surface tensions. The values in a vacuum are on the same structures. There most ions with two or more negative charges don't bind their last electrons, which only the basis holds in. CCSD(T) is a composite estimate of its basis limit in a vacuum, with ωB97M-V's solvation energy added: Hartree–Fock in quadruple zeta, MP2's correlation extrapolated from triple and quadruple zeta (both by PySCF), and Psi4's DLPNO-CCSD(T) less its local MP2 in triple zeta, with its normal cut-offs, but for a tight one on pairs and looser ones on triples. The bases are jun-cc-pV(n+d)Z for H, B to F and Al to Cl, cc-pwCVnZ for the d block, and aug-cc-pwCVnZ less its highest diffuse shell for the heavier p block, with core potentials from Cu on. The d block's outer cores and the heavier p block's d shells are correlated, and other cores are frozen. On 14 small reactions of ours, the local approximation was 0.014 eV (0.6% of their mean size) from canonical CCSD(T) on average, and at most 0.04 eV (3%), and bound every complex a little too weakly.", "charges_and_bond_orders": "Charges, Wiberg's bond orders (both in intrinsic atomic orbitals) and frontier levels are ωB97M-V's in SMD. Atoms are numbered by their lines in that point's own structure, and angles are in degrees.", "free_energies": "A free energy adds to each method's energy the zero-point and thermal terms of a rigid rotor and harmonic oscillator, with Grimme's free-rotor entropy for soft modes, at 1 mol/L. Each state is the lowest arrangement that was found for it, with no symmetry number or entropy of conformers, so values are for one bond. Changes of conformer and of hydrogen bonds, the moves of protons away from an intermediate's centre or within the reactants' and products' complexes, and a metal's uptake of water are all taken to be fast.", "barriers_and_rates": "The barrier is the largest rise in free energy along the path, from the separate reactants, their complex, or any intermediate that is reached before that rise's top. B3LYP-D4, with estimated thermal terms, judges which minima off the path are so reached. But where such a minimum seemed deep enough to raise the barrier, and its way in lay within about 30 kJ/mol of that top, ωB97M-V at 25 °C settles it for all methods. Every method's barrier is along the path that is lowest by ωB97M-V, which needn't be its own lowest. Rates are Eyring's, with no tunnelling or recrossing. The continuum is that of pure water at 25 °C at every temperature, which is a rough stand-in for a hot or concentrated bath, and its own entropy is counted in the energy. Bringing molecules together costs a gas's entropy here, so a barrier from the separate reactants probably grows too fast with temperature, by roughly 15 kJ/mol in 100 K, and these rates give no reliable activation energy."}, "known_errors": "These calculations missed their check against measurements, in every method. On 31 measured rates of molecules in water, ωB97M-V's barriers are 13 kJ/mol (17%) off on average, which is over a hundredfold in rate. It orders 49 of 53 clearly different pairs of molecules' rates rightly, but its differences are about as far off as the measured ones are large. Against 19 etch rates of Si, Ge and their compounds, each taken as one site's barrier, it's 27 kJ/mol (30%) off, and orders only 16 of 21 clear pairs rightly, so it doesn't predict selectivities. Its 22 activation energies are 30 kJ/mol (51%) too low on average. No molecule tested an oxidation, fluoride's attack on Si, or any bond of Si or Ge but Si–O, and nothing tested HfO₂, ZrO₂, a low-k film or any III–V compound but AlN. For bonds of Ge, ωB97M-V rightly makes SiGe slower than Si in TMAH, but with a barrier 40 kJ/mol (46%) too high. That of Ge in H₂O₂ is 57 (83%) too high, which wrongly makes it slower than Si there, though it really etches far faster. In our oxidations by peroxides, ωB97M-V is on average 14 kJ/mol (about 12% of the barrier) above CCSD(T) at 100 highest saddles whose O–O is over 1.7 Å, by up to 49, but on average level with it at 292 shorter ones. So a barrier with a long O–O is probably too high, and its choice between two mechanisms with unlike O–O lengths is unreliable. The products' complex is the lowest oxidised form that was found, which may lie further steps beyond the last saddle. In our own tests, three new searches in place of the one, with an earlier and less thorough way of following them up, moved 102 barriers by 4 kJ/mol (6%) on average, 13 of them by over 10, and by at most 26. Converging and vibrating the structures again in a triple-zeta basis on every atom moved 21 smaller cases' barriers by 1.2 kJ/mol (1.4%) on average, and by at most 4. The forces leave out the grid's response. Adding it, on a finer grid, moved 34 structures' free energies by 0.3 kJ/mol on average (0.4% of a typical barrier), and by at most 3.", "separate_reactants": {"about": "The zero of every level is the cluster alone at 1 mol/L, and the etchant together with its waters at 1 mol/L, each in the continuum. The etchant's waters are arranged as in a further search, for forms with fewer hydrogen bonds, whose softer vibrations lower the free energy. ", "cluster": {"centre": "Ge2", "centre's_charge": 0.5, "centre's_neighbours": [{"atoms": "Ge2–Si4", "group": "SiH₃, which leaves", "length_ang": 2.402, "bond_order": 0.96, "charge": 0.42}, {"atoms": "Ge2–O1", "group": "OH", "length_ang": 1.845, "bond_order": 0.73, "charge": -0.89, "hydrogen_bonds_accepted": 0, "angle_from_the_leaving_atom": 108}, {"atoms": "Ge2–Si3", "group": "SiH₃", "length_ang": 2.402, "bond_order": 0.96, "charge": 0.42, "angle_from_the_leaving_atom": 115}, {"atoms": "Ge2–H6", "group": "H", "length_ang": 1.542, "bond_order": 0.95, "charge": -0.08, "angle_from_the_leaving_atom": 112}], "highest_filled_eV": -9.269, "lowest_empty_eV": 0.856}, "etchant_with_its_waters": {"molecules": "HO₂⁻ + 3 H₂O", "highest_filled_eV": -8.871, "imaginary_modes_counted_as_real_per_cm": ["54i"]}}, "mechanism": "oxidation in several steps", "lowest_path_found": [{"point": "the reactants' complex", "molecules": "GeSi₂H₈O + HO₂⁻ + 3 H₂O", "energy_without_thermal_terms_by_ωB97M-V_kJ_per_mol": -33.8, "centre": "Ge2", "centre's_charge": 0.48, "centre's_neighbours": [{"atoms": "Ge2–Si4", "group": "SiH₃, which leaves", "length_ang": 2.396, "bond_order": 0.98, "charge": 0.43}, {"atoms": "Ge2–O1", "group": "OH", "length_ang": 1.838, "bond_order": 0.74, "charge": -0.86, "hydrogen_bonds_accepted": 1, "angle_from_the_leaving_atom": 104}, {"atoms": "Ge2–Si3", "group": "SiH₃", "length_ang": 2.402, "bond_order": 0.97, "charge": 0.41, "angle_from_the_leaving_atom": 115}, {"atoms": "Ge2–H11", "group": "H", "length_ang": 1.55, "bond_order": 0.93, "charge": -0.1, "angle_from_the_leaving_atom": 111}]}, {"point": "saddle 1", "what": "Between the two ends of its descents, Si4–O5 forms.", "unstable_mode_per_cm": "25i", "that_mode_mostly_changes": ["Si4–O5"], "energy_without_thermal_terms_by_ωB97M-V_kJ_per_mol": -35.6, "centre": "Ge2", "centre's_charge": 0.48, "centre's_neighbours": [{"atoms": "Ge2–Si4", "group": "SiH₃, which leaves", "length_ang": 2.399, "bond_order": 0.97, "charge": 0.43}, {"atoms": "Ge2–O1", "group": "OH", "length_ang": 1.84, "bond_order": 0.74, "charge": -0.86, "hydrogen_bonds_accepted": 1, "angle_from_the_leaving_atom": 108}, {"atoms": "Ge2–Si3", "group": "SiH₃", "length_ang": 2.4, "bond_order": 0.97, "charge": 0.41, "angle_from_the_leaving_atom": 114}, {"atoms": "Ge2–H11", "group": "H", "length_ang": 1.552, "bond_order": 0.92, "charge": -0.1, "angle_from_the_leaving_atom": 111}], "other_changing_bonds": [{"atoms": "Si4–O5", "length_ang": 3.133, "bond_order": 0.03}]}, {"point": "intermediate 1", "what": "an intermediate with the bond whole", "molecules": "GeSi₂H₉O₃⁻ + 3 H₂O", "energy_without_thermal_terms_by_ωB97M-V_kJ_per_mol": -57.9, "centre": "Ge2", "centre's_charge": 0.42, "centre's_neighbours": [{"atoms": "Ge2–Si4", "group": "SiH₃(O), which leaves", "length_ang": 2.405, "bond_order": 0.92, "charge": 0.55}, {"atoms": "Ge2–O1", "group": "OH", "length_ang": 1.864, "bond_order": 0.7, "charge": -0.87, "hydrogen_bonds_accepted": 1, "angle_from_the_leaving_atom": 111}, {"atoms": "Ge2–Si3", "group": "SiH₃", "length_ang": 2.405, "bond_order": 0.98, "charge": 0.39, "angle_from_the_leaving_atom": 114}, {"atoms": "Ge2–H11", "group": "H", "length_ang": 1.553, "bond_order": 0.94, "charge": -0.1, "angle_from_the_leaving_atom": 114}]}, {"point": "saddle 2", "what": "Between the two ends of its descents, Ge2–O5 forms, Ge2–Si4 breaks and O5–O6 breaks.", "unstable_mode_per_cm": "402i", "that_mode_mostly_changes": ["O5–O6", "Ge2–O5"], "energy_without_thermal_terms_by_ωB97M-V_kJ_per_mol": -27.3, "centre": "Ge2", "centre's_charge": 0.27, "centre's_neighbours": [{"atoms": "Ge2–Si4", "group": "SiH₃(O), which leaves", "length_ang": 2.788, "bond_order": 0.38, "charge": 0.84}, {"atoms": "Ge2–O1", "group": "OH", "length_ang": 1.922, "bond_order": 0.63, "charge": -0.81, "hydrogen_bonds_accepted": 2, "angle_from_the_leaving_atom": 108}, {"atoms": "Ge2–Si3", "group": "SiH₃", "length_ang": 2.431, "bond_order": 0.98, "charge": 0.35, "angle_from_the_leaving_atom": 129}, {"atoms": "Ge2–O5", "group": "O(O)(Si)", "length_ang": 2.584, "bond_order": 0.18, "charge": -0.59, "hydrogen_bonds_accepted": 0, "angle_from_the_leaving_atom": 37}, {"atoms": "Ge2–H11", "group": "H", "length_ang": 1.589, "bond_order": 0.91, "charge": -0.15, "angle_from_the_leaving_atom": 114}], "other_changing_bonds": [{"atoms": "O5–O6", "length_ang": 1.621, "bond_order": 0.83}]}, {"point": "the products' complex", "molecules": "GeSiH₆O₂ + SiH₃O⁻ + 3 H₂O", "energy_without_thermal_terms_by_ωB97M-V_kJ_per_mol": -515.4, "centre": "Ge2", "centre's_charge": 1.0, "centre's_neighbours": [{"atoms": "Ge2–Si4", "group": "SiH₃(O), which leaves", "length_ang": 4.583, "bond_order": 0, "charge": 1.0}, {"atoms": "Ge2–O1", "group": "OH", "length_ang": 1.815, "bond_order": 0.76, "charge": -0.92, "hydrogen_bonds_accepted": 0}, {"atoms": "Ge2–Si3", "group": "SiH₃", "length_ang": 2.401, "bond_order": 0.93, "charge": 0.38}, {"atoms": "Ge2–O5", "group": "OH", "length_ang": 1.811, "bond_order": 0.76, "charge": -0.88, "hydrogen_bonds_accepted": 1}, {"atoms": "Ge2–H11", "group": "H", "length_ang": 1.536, "bond_order": 0.93, "charge": -0.1}]}], "barrier": {"at_25_C_kJ_per_mol": {"ωB97M-V": 47.4, "PBE0-D3(BJ)": 41.5, "r²SCAN-D4": 33.9, "LC-ωPBE-D3(BJ)": 82.9, "ωB97M-V in C-PCM": 39.2}, "range_over_the_methods_kJ_per_mol": 49.0, "that_range_as_percent_of_ωB97M-V's_barrier": 103, "by_ωB97M-V_it_runs": "from the separate reactants to saddle 2", "its_parts_by_ωB97M-V_kJ_per_mol": {"energy_in_a_vacuum": -124.2, "the_continuum": 97.0, "zero_point_energy": 12.3, "thermal_enthalpy": -5.1, "minus_T_times_entropy": 67.4}, "the_same_rise_by_the_structures'_B3LYP-D4_kJ_per_mol": 41.5}, "rates": [{"celsius": 25, "barrier_by_ωB97M-V_kJ_per_mol": 47.4, "log10_of_the_rate_per_second_with_1_mol_per_L_of_etchant": {"ωB97M-V": 4.5, "PBE0-D3(BJ)": 5.5, "r²SCAN-D4": 6.9, "LC-ωPBE-D3(BJ)": -1.7, "ωB97M-V in C-PCM": 5.9}, "log10_of_the_dilute_rate_constant_from_the_separate_reactants_by_ωB97M-V_L_per_mol_s": 4.5}, {"celsius": 80, "barrier_by_ωB97M-V_kJ_per_mol": 59.2, "log10_of_the_rate_per_second_with_1_mol_per_L_of_etchant": {"ωB97M-V": 4.1, "PBE0-D3(BJ)": 5.0, "r²SCAN-D4": 6.1, "LC-ωPBE-D3(BJ)": -1.1, "ωB97M-V in C-PCM": 5.6}}], "another_path": {"mechanism": "oxidation in several steps", "points": ["the reactants' complex", "saddle 1", "intermediate 1", {"point": "saddle 3", "what": "Between the two ends of its descents, Ge2–Si4 breaks.", "unstable_mode_per_cm": "57i", "that_mode_mostly_changes": ["Ge2–Si4"], "energy_without_thermal_terms_by_ωB97M-V_kJ_per_mol": -31.1, "centre": "Ge2", "centre's_charge": 0.08, "centre's_neighbours": [{"atoms": "Ge2–Si4", "group": "SiH₃(O), which leaves", "length_ang": 3.248, "bond_order": 0.17, "charge": 0.93}, {"atoms": "Ge2–O1", "group": "OH", "length_ang": 1.95, "bond_order": 0.64, "charge": -0.87, "hydrogen_bonds_accepted": 1, "angle_from_the_leaving_atom": 101}, {"atoms": "Ge2–Si3", "group": "SiH₃", "length_ang": 2.463, "bond_order": 0.99, "charge": 0.3, "angle_from_the_leaving_atom": 129}, {"atoms": "Ge2–H11", "group": "H", "length_ang": 1.613, "bond_order": 0.91, "charge": -0.17, "angle_from_the_leaving_atom": 131}]}, {"point": "intermediate 2", "what": "an intermediate with the bond broken and nothing in its place", "molecules": "GeSiH₅O⁻ + SiH₄O₂ + 3 H₂O", "energy_without_thermal_terms_by_ωB97M-V_kJ_per_mol": -59.4, "centre": "Ge2", "centre's_charge": -0.04, "centre's_neighbours": [{"atoms": "Ge2–Si4", "group": "SiH₃(O), which leaves", "length_ang": 4.4, "bond_order": 0, "charge": 1.01}, {"atoms": "Ge2–O1", "group": "OH", "length_ang": 1.971, "bond_order": 0.61, "charge": -0.79, "hydrogen_bonds_accepted": 2, "angle_from_the_leaving_atom": 70}, {"atoms": "Ge2–Si3", "group": "SiH₃", "length_ang": 2.474, "bond_order": 1.01, "charge": 0.3, "angle_from_the_leaving_atom": 69}, {"atoms": "Ge2–H11", "group": "H", "length_ang": 1.617, "bond_order": 0.93, "charge": -0.17, "angle_from_the_leaving_atom": 152}], "imaginary_modes_counted_as_real_per_cm": ["63i"]}, {"point": "saddle 4", "what": "Between the two ends of its descents, Ge2–O5 forms, O5–O6 breaks and H19 moves from O7 to O6.", "unstable_mode_per_cm": "90i", "that_mode_mostly_changes": ["Ge2–O5"], "energy_without_thermal_terms_by_ωB97M-V_kJ_per_mol": -28.1, "centre": "Ge2", "centre's_charge": 0.12, "centre's_neighbours": [{"atoms": "Ge2–Si4", "group": "SiH₃(O), which leaves", "length_ang": 3.096, "bond_order": 0.22, "charge": 0.91}, {"atoms": "Ge2–O1", "group": "OH", "length_ang": 1.953, "bond_order": 0.62, "charge": -0.82, "hydrogen_bonds_accepted": 2, "angle_from_the_leaving_atom": 100}, {"atoms": "Ge2–Si3", "group": "SiH₃", "length_ang": 2.458, "bond_order": 0.98, "charge": 0.31, "angle_from_the_leaving_atom": 126}, {"atoms": "Ge2–O5", "group": "O(O)(Si)", "length_ang": 2.764, "bond_order": 0.09, "charge": -0.56, "hydrogen_bonds_accepted": 0, "angle_from_the_leaving_atom": 33}, {"atoms": "Ge2–H11", "group": "H", "length_ang": 1.602, "bond_order": 0.93, "charge": -0.16, "angle_from_the_leaving_atom": 133}], "other_changing_bonds": [{"atoms": "O5–O6", "length_ang": 1.515, "bond_order": 0.94}]}, "the products' complex"], "barrier_at_25_C_kJ_per_mol": {"ωB97M-V": 47.4, "PBE0-D3(BJ)": 55.3, "r²SCAN-D4": 43.0, "LC-ωPBE-D3(BJ)": 83.1, "ωB97M-V in C-PCM": 37.3}}, "other_minima": [{"point": "intermediate 3", "what": "an intermediate with the bond broken and nothing in its place", "molecules": "GeSiH₆O + SiH₃O₂⁻ + 3 H₂O", "energy_without_thermal_terms_by_ωB97M-V_kJ_per_mol": -50.1, "centre": "Ge2", "centre's_charge": -0.02, "centre's_neighbours": [{"atoms": "Ge2–Si4", "group": "SiH₃(O), which leaves", "length_ang": 4.363, "bond_order": 0, "charge": 1.01}, {"atoms": "Ge2–O1", "group": "OH₂", "length_ang": 2.036, "bond_order": 0.53, "charge": -0.72, "hydrogen_bonds_accepted": 0, "angle_from_the_leaving_atom": 70}, {"atoms": "Ge2–Si3", "group": "SiH₃", "length_ang": 2.474, "bond_order": 1.01, "charge": 0.31, "angle_from_the_leaving_atom": 70}, {"atoms": "Ge2–H11", "group": "H", "length_ang": 1.608, "bond_order": 0.94, "charge": -0.15, "angle_from_the_leaving_atom": 150}]}, {"point": "intermediate 4", "what": "an intermediate with the bond broken and nothing in its place", "molecules": "SiH₅O₃⁻ + GeSiH₆O + 2 H₂O", "energy_without_thermal_terms_by_ωB97M-V_kJ_per_mol": -66.7, "centre": "Ge2", "centre's_charge": -0.02, "centre's_neighbours": [{"atoms": "Ge2–Si4", "group": "SiH₃(O)(O), which leaves", "length_ang": 4.465, "bond_order": 0, "charge": 1.01}, {"atoms": "Ge2–O1", "group": "OH₂", "length_ang": 2.083, "bond_order": 0.49, "charge": -0.69, "hydrogen_bonds_accepted": 0, "angle_from_the_leaving_atom": 51}, {"atoms": "Ge2–Si3", "group": "SiH₃", "length_ang": 2.46, "bond_order": 1.02, "charge": 0.36, "angle_from_the_leaving_atom": 137}, {"atoms": "Ge2–H11", "group": "H", "length_ang": 1.605, "bond_order": 0.94, "charge": -0.15, "angle_from_the_leaving_atom": 73}]}], "ways_into_side_wells": [{"from": "the reactants' complex", "to": "an intermediate with the bond whole", "point": "saddle 5", "what": "Between the two ends of its descents, Si4–O9 forms and H24 moves from O9 to O5.", "unstable_mode_per_cm": "535i", "that_mode_mostly_changes": ["O5–H24", "O9–H24"], "energy_without_thermal_terms_by_ωB97M-V_kJ_per_mol": -21.9, "centre": "Ge2", "centre's_charge": 0.43, "centre's_neighbours": [{"atoms": "Ge2–Si4", "group": "SiH₃(O), which leaves", "length_ang": 2.397, "bond_order": 0.92, "charge": 0.54}, {"atoms": "Ge2–O1", "group": "OH", "length_ang": 1.862, "bond_order": 0.69, "charge": -0.86, "hydrogen_bonds_accepted": 1, "angle_from_the_leaving_atom": 115}, {"atoms": "Ge2–Si3", "group": "SiH₃", "length_ang": 2.406, "bond_order": 0.97, "charge": 0.4, "angle_from_the_leaving_atom": 113}, {"atoms": "Ge2–H11", "group": "H", "length_ang": 1.55, "bond_order": 0.95, "charge": -0.09, "angle_from_the_leaving_atom": 113}], "other_changing_bonds": [{"atoms": "Si4–O9", "length_ang": 2.025, "bond_order": 0.28}, {"atoms": "O5–H24", "length_ang": 1.255, "bond_order": 0.39}, {"atoms": "O9–H24", "length_ang": 1.172, "bond_order": 0.47}]}, {"from": "an intermediate with the bond whole", "to": "an intermediate with the bond broken and nothing in its place", "point": "saddle 6", "what": "Between the two ends of its descents, Ge2–Si4 breaks.", "unstable_mode_per_cm": "194i", "that_mode_mostly_changes": ["Ge2–Si4", "Si4–O9"], "energy_without_thermal_terms_by_ωB97M-V_kJ_per_mol": -25.4, "centre": "Ge2", "centre's_charge": 0.3, "centre's_neighbours": [{"atoms": "Ge2–Si4", "group": "SiH₃(O), which leaves", "length_ang": 2.548, "bond_order": 0.68, "charge": 0.72}, {"atoms": "Ge2–O1", "group": "OH", "length_ang": 1.897, "bond_order": 0.66, "charge": -0.88, "hydrogen_bonds_accepted": 1, "angle_from_the_leaving_atom": 123}, {"atoms": "Ge2–Si3", "group": "SiH₃", "length_ang": 2.428, "bond_order": 0.97, "charge": 0.36, "angle_from_the_leaving_atom": 113}, {"atoms": "Ge2–H11", "group": "H", "length_ang": 1.57, "bond_order": 0.94, "charge": -0.12, "angle_from_the_leaving_atom": 115}], "other_changing_bonds": [{"atoms": "Si4–O9", "length_ang": 1.769, "bond_order": 0.53}]}, {"from": "intermediate 2", "to": "intermediate 3", "point": "saddle 7", "what": "Between the two ends of its descents, H18 moves from O5 to O1.", "unstable_mode_per_cm": "535i", "that_mode_mostly_changes": ["O5–H18", "O1–H18"], "energy_without_thermal_terms_by_ωB97M-V_kJ_per_mol": -51.3, "note": "By ωB97M-V, with the thermal terms, it lies under a neighbouring minimum, and so is no barrier from that side.", "centre": "Ge2", "centre's_charge": -0.03, "centre's_neighbours": [{"atoms": "Ge2–Si4", "group": "SiH₃(O), which leaves", "length_ang": 4.362, "bond_order": 0, "charge": 1.01}, {"atoms": "Ge2–O1", "group": "OH₂", "length_ang": 2.005, "bond_order": 0.56, "charge": -0.76, "hydrogen_bonds_accepted": 0, "angle_from_the_leaving_atom": 69}, {"atoms": "Ge2–Si3", "group": "SiH₃", "length_ang": 2.474, "bond_order": 1.01, "charge": 0.3, "angle_from_the_leaving_atom": 70}, {"atoms": "Ge2–H11", "group": "H", "length_ang": 1.611, "bond_order": 0.94, "charge": -0.16, "angle_from_the_leaving_atom": 150}], "other_changing_bonds": [{"atoms": "O1–H18", "length_ang": 1.184, "bond_order": 0.45}, {"atoms": "O5–H18", "length_ang": 1.232, "bond_order": 0.4}]}, {"from": "intermediate 2", "to": "an intermediate with the bond broken and nothing in its place", "point": "held point 1", "what": "No lower saddle was found for this part, in which Si4–O7 forms. In its place this is the structure relaxed with Si4–O7 held apart, from which DFT falls to the bonded side when it's let go.", "force_left_on_that_bond_eV_per_ang": 0.07, "energy_without_thermal_terms_by_ωB97M-V_kJ_per_mol": -50.1, "centre": "Ge2", "centre's_charge": 0.0, "centre's_neighbours": [{"atoms": "Ge2–Si4", "group": "SiH₃(O), which leaves", "length_ang": 4.144, "bond_order": 0, "charge": 0.99}, {"atoms": "Ge2–O1", "group": "OH", "length_ang": 1.955, "bond_order": 0.64, "charge": -0.86, "hydrogen_bonds_accepted": 1, "angle_from_the_leaving_atom": 64}, {"atoms": "Ge2–Si3", "group": "SiH₃", "length_ang": 2.452, "bond_order": 1.0, "charge": 0.32, "angle_from_the_leaving_atom": 96}, {"atoms": "Ge2–H11", "group": "H", "length_ang": 1.603, "bond_order": 0.93, "charge": -0.16, "angle_from_the_leaving_atom": 159}], "other_changing_bonds": [{"atoms": "Si4–O7", "length_ang": 3.368, "bond_order": 0.03}], "other_imaginary_modes_counted_as_real_per_cm": ["17i"]}, {"from": "an intermediate with the bond broken and nothing in its place", "to": "intermediate 4", "point": "saddle 8", "what": "Between the two ends of its descents, H20 moves from O7 to O1.", "unstable_mode_per_cm": "677i", "that_mode_mostly_changes": ["O7–H20", "O1–H20"], "energy_without_thermal_terms_by_ωB97M-V_kJ_per_mol": -56.4, "centre": "Ge2", "centre's_charge": -0.0, "centre's_neighbours": [{"atoms": "Ge2–Si4", "group": "SiH₃(O)(O), which leaves", "length_ang": 3.983, "bond_order": 0, "charge": 0.99}, {"atoms": "Ge2–O1", "group": "OH", "length_ang": 2.029, "bond_order": 0.54, "charge": -0.76, "hydrogen_bonds_accepted": 1, "angle_from_the_leaving_atom": 62}, {"atoms": "Ge2–Si3", "group": "SiH₃", "length_ang": 2.465, "bond_order": 1.01, "charge": 0.32, "angle_from_the_leaving_atom": 94}, {"atoms": "Ge2–H11", "group": "H", "length_ang": 1.602, "bond_order": 0.94, "charge": -0.14, "angle_from_the_leaving_atom": 154}], "other_changing_bonds": [{"atoms": "O1–H20", "length_ang": 1.21, "bond_order": 0.42}, {"atoms": "Si4–O7", "length_ang": 1.915, "bond_order": 0.41}, {"atoms": "O7–H20", "length_ang": 1.208, "bond_order": 0.42}]}], "net_reaction": {"about": "That bond's reaction with the neutral reagent, between separate molecules in the continuum with no explicit water, each at 1 mol/L but for water, which is pure. The path's own products may differ from these, as by taking up water. Against eight measured equilibria, ωB97M-V's net reactions are 28 kJ/mol (109%) too favourable for the four in which HF replaces a borate's OH, and 6 (47%) off on average for the rest.", "smiles": "OO + [OH][GeH]([SiH3])[SiH3] >> O + [OH][GeH]([SiH3])[O][SiH3]", "energy_without_thermal_terms_by_ωB97M-V_kJ_per_mol": -462.8}, "starts_in_the_search": 8375, "doubts": ["Some of these results are doubtful; see the notes after them."], "series": ["Ge(SiH₃)–SiH₃, with H or OH on the centre, in which what changes is the number of OH groups on the centre", "GeH(SiH₃)(OH)–SiH₃ with each etchant"], "structures_ang": {"the separate cluster": ["O -0.062 -1.923 1.148", "Ge 0.509 -0.267 0.570", "Si -1.205 1.333 1.089", "Si 1.058 -0.444 -1.761", "H -0.868 -2.200 0.685", "H 1.766 -0.060 1.440", "H -2.443 0.994 0.341", "H -0.759 2.695 0.695", "H -1.500 1.316 2.546", "H -0.163 -0.792 -2.533", "H 1.589 0.853 -2.253", "H 2.079 -1.503 -1.968"], "the reactants' complex": ["O 0.301 -1.908 0.145", "Ge 1.091 -0.876 1.445", "Si -0.478 0.740 2.281", "Si 3.032 0.036 0.376", "O -0.393 0.685 -1.778", "O 0.076 -0.623 -2.252", "O 1.208 2.410 -2.874", "O -2.742 0.179 -0.903", "O -2.401 -2.102 0.482", "H -0.661 -2.054 0.333", "H 1.497 -1.853 2.578", "H -1.729 0.073 2.724", "H -0.802 1.751 1.246", "H 0.139 1.425 3.447", "H 2.662 1.168 -0.506", "H 3.702 -1.017 -0.431", "H 3.974 0.521 1.418", "H 0.201 -1.119 -1.404", "H 0.569 1.734 -2.462", "H 0.783 2.685 -3.699", "H -1.799 0.413 -1.255", "H -2.988 0.918 -0.326", "H -2.586 -1.242 0.010", "H -2.658 -1.944 1.403"], "saddle 1": ["O 0.248 -2.060 0.302", "Ge 1.049 -0.859 1.443", "Si -0.604 0.496 2.534", "Si 2.664 0.398 0.191", "O 0.061 0.482 -1.551", "O 0.176 -0.854 -2.144", "O 1.423 2.019 -3.123", "O -2.421 0.478 -0.971", "O -2.478 -1.873 0.349", "H -0.737 -2.057 0.407", "H 1.754 -1.753 2.497", "H -1.685 -0.337 3.122", "H -1.202 1.475 1.593", "H 0.073 1.241 3.629", "H 2.250 1.812 0.031", "H 2.948 -0.228 -1.121", "H 3.933 0.397 0.976", "H 0.258 -1.412 -1.331", "H 0.872 1.409 -2.517", "H 0.839 2.223 -3.867", "H -1.411 0.531 -1.203", "H -2.574 1.206 -0.351", "H -2.530 -0.986 -0.105", "H -2.905 -1.748 1.209"], "intermediate 1": ["O -0.061 -2.148 0.378", "Ge 0.932 -0.934 1.384", "Si -0.574 0.079 2.962", "Si 2.064 0.631 -0.049", "O 0.777 0.226 -1.482", "O 0.819 -1.146 -1.968", "O 1.159 1.683 -3.722", "O -1.782 0.861 -1.037", "O -2.701 -1.363 0.218", "H -1.023 -1.930 0.393", "H 1.894 -1.869 2.168", "H -1.420 -0.934 3.651", "H -1.472 1.048 2.282", "H 0.206 0.816 3.993", "H 1.483 1.995 -0.263", "H 3.152 0.111 -0.931", "H 3.001 1.059 1.114", "H 0.438 -1.646 -1.195", "H 1.007 1.148 -2.898", "H 0.305 1.676 -4.179", "H -0.820 0.631 -1.192", "H -1.760 1.633 -0.453", "H -2.448 -0.499 -0.203", "H -3.177 -1.127 1.027"], "saddle 2": ["O 1.251 -0.932 0.529", "Ge 1.501 0.786 -0.296", "Si 2.065 0.103 -2.560", "Si -0.557 2.461 0.561", "O -1.068 1.065 -0.291", "O -2.680 0.895 -0.303", "O -0.530 -2.493 -0.786", "O -0.359 -0.846 2.702", "O -2.465 -1.549 0.996", "H 2.092 -1.396 0.658", "H 2.921 1.145 0.320", "H 0.876 -0.510 -3.223", "H 3.167 -0.900 -2.662", "H 2.465 1.273 -3.396", "H 0.010 2.285 1.932", "H 0.165 3.571 -0.129", "H -1.897 3.083 0.830", "H -2.692 0.021 0.162", "H 0.161 -1.931 -0.344", "H -0.640 -2.104 -1.666", "H -0.367 0.073 3.010", "H 0.286 -0.854 1.945", "H -1.824 -1.281 1.694", "H -1.883 -1.964 0.317"], "the products' complex": ["O 2.290 1.297 0.890", "Ge 0.947 0.773 1.993", "Si -0.898 2.301 1.828", "Si -2.275 -0.392 -1.051", "O 0.436 -0.878 1.455", "O -0.682 -0.590 -0.894", "O 0.742 -2.454 -2.089", "O 1.054 1.271 -1.578", "O 2.348 -2.514 0.230", "H 1.933 1.365 -0.031", "H 1.620 0.575 3.359", "H -2.048 1.786 2.611", "H -1.291 2.452 0.406", "H -0.488 3.623 2.368", "H -2.935 -1.555 -1.724", "H -2.960 -0.225 0.268", "H -2.629 0.815 -1.861", "H 0.564 2.095 -1.717", "H 0.199 -3.252 -2.163", "H 0.141 -1.766 -1.665", "H 0.353 0.588 -1.342", "H -0.047 -0.804 0.568", "H 1.759 -1.937 0.767", "H 1.867 -2.574 -0.626"], "saddle 3": ["O 1.949 -0.228 -1.088", "Ge 0.378 -0.537 -2.201", "Si 0.070 -2.915 -1.640", "Si -1.470 1.999 -1.363", "O -1.164 0.902 -0.085", "O -1.623 1.422 1.222", "O -0.962 -1.119 2.255", "O 0.787 2.299 1.907", "O 1.654 -0.232 1.567", "H 2.666 -0.837 -1.314", "H 1.190 -0.855 -3.557", "H -0.858 -3.610 -2.591", "H -0.555 -3.110 -0.293", "H 1.304 -3.767 -1.604", "H -0.255 2.647 -1.904", "H -2.322 1.438 -2.432", "H -2.263 3.064 -0.688", "H 0.912 2.567 2.830", "H -1.337 -0.245 2.011", "H -0.771 1.832 1.564", "H 1.203 1.394 1.834", "H -1.066 -1.176 3.216", "H 0.796 -0.658 1.781", "H 1.738 -0.275 0.571"], "intermediate 2": ["O 0.219 -1.468 -0.364", "Ge 0.938 -1.567 1.469", "Si -0.293 0.356 2.421", "Si 2.235 2.189 -0.420", "O 1.237 0.328 -1.827", "O 0.844 1.544 -1.129", "O 0.870 -3.678 -1.769", "O -1.910 1.715 -0.878", "O -2.524 -0.937 -0.500", "H -0.757 -1.345 -0.386", "H -0.209 -2.577 1.997", "H 0.235 1.692 1.993", "H -0.127 0.360 3.913", "H -1.773 0.462 2.208", "H 2.799 1.242 0.564", "H 1.739 3.428 0.218", "H 3.228 2.485 -1.476", "H 0.818 -0.407 -1.220", "H 0.110 -3.872 -2.336", "H 0.601 -2.869 -1.254", "H -0.929 1.692 -0.937", "H -2.097 2.222 -0.074", "H -2.374 0.035 -0.609", "H -2.882 -1.031 0.395"], "saddle 4": ["O 1.570 -0.285 -0.367", "Ge 0.420 -0.243 -1.945", "Si 0.752 -2.584 -2.616", "Si -2.155 0.923 -0.680", "O -0.673 1.665 -0.269", "O -0.760 2.462 1.017", "O -1.461 0.441 2.824", "O 1.824 1.819 1.289", "O 0.220 -1.541 1.674", "H 2.420 -0.716 -0.541", "H 1.509 0.369 -2.948", "H 0.266 -2.833 -4.010", "H -0.028 -3.527 -1.755", "H 2.158 -3.104 -2.580", "H -2.597 1.157 -2.072", "H -2.298 -0.498 -0.290", "H -3.108 1.684 0.181", "H 2.044 1.439 2.153", "H -1.264 1.236 2.280", "H 0.208 2.362 1.251", "H 1.761 1.036 0.670", "H -1.170 0.673 3.719", "H -0.344 -0.844 2.071", "H 0.708 -1.091 0.942"], "intermediate 3": ["O 0.307 -1.930 -0.114", "Ge 1.214 -2.029 1.705", "Si 0.095 -0.055 2.692", "Si 2.433 1.587 -0.410", "O 1.197 -0.204 -1.640", "O 0.929 1.046 -0.905", "O -0.929 -0.113 -3.285", "O -1.761 1.285 -0.511", "O -2.326 -1.354 -0.125", "H -0.677 -1.778 -0.093", "H 0.051 -2.995 2.253", "H 0.697 1.251 2.278", "H 0.272 -0.094 4.181", "H -1.376 0.118 2.479", "H 3.085 0.605 0.485", "H 2.146 2.851 0.309", "H 3.295 1.844 -1.588", "H 0.713 -1.175 -0.769", "H -0.124 -0.158 -2.697", "H -1.600 0.311 -2.730", "H -0.777 1.260 -0.593", "H -1.935 1.793 0.295", "H -2.206 -0.381 -0.273", "H -2.724 -1.687 -0.944"], "intermediate 4": ["O 1.430 0.087 0.721", "Ge 0.897 -1.806 1.405", "Si 1.135 -1.078 3.743", "Si 0.006 0.076 -2.544", "O 2.105 -1.695 -1.999", "O 1.741 -0.293 -1.858", "O -1.602 0.712 -3.013", "O -2.565 1.722 -0.707", "O -0.510 1.841 1.094", "H 1.609 0.016 -0.271", "H -0.664 -1.437 1.407", "H 0.536 0.255 4.067", "H 0.488 -2.056 4.674", "H 2.560 -0.989 4.188", "H -0.537 -1.006 -1.668", "H 0.416 -0.378 -3.904", "H 0.377 1.437 -2.051", "H -1.259 1.766 0.445", "H -2.199 0.047 -3.388", "H -3.258 1.123 -0.391", "H -2.273 1.340 -1.582", "H -0.906 1.656 1.959", "H 1.776 -2.101 -1.169", "H 0.696 0.764 0.842"], "saddle 5": ["O 0.350 1.232 -0.956", "Ge 1.588 -0.125 -0.652", "Si 1.552 -1.452 -2.658", "Si 1.201 -1.419 1.329", "O -2.445 -0.504 0.328", "O -1.984 -0.298 -1.038", "O -3.007 2.091 1.028", "O -0.209 2.497 1.351", "O -0.483 -0.376 1.748", "H -0.532 0.801 -1.035", "H 2.909 0.683 -0.601", "H 1.830 -0.632 -3.869", "H 2.554 -2.550 -2.598", "H 0.204 -2.064 -2.818", "H 1.687 -0.931 2.651", "H 0.272 -2.581 1.250", "H 2.487 -2.233 0.997", "H -1.719 -1.189 -1.324", "H -2.089 2.389 1.189", "H -2.890 1.143 0.765", "H 0.082 2.144 0.467", "H 0.370 3.248 1.548", "H -0.319 0.580 1.865", "H -1.410 -0.452 1.035"], "saddle 6": ["O 0.477 1.231 -1.323", "Ge 1.346 -0.391 -0.860", "Si 1.019 -1.736 -2.855", "Si 0.845 -1.668 1.287", "O -2.355 0.368 0.755", "O -2.192 0.367 -0.673", "O -1.984 3.175 1.320", "O 0.725 2.456 1.131", "O 0.030 -0.199 1.839", "H -0.480 1.069 -1.211", "H 2.825 0.116 -1.004", "H 1.482 -1.084 -4.116", "H 1.710 -3.057 -2.776", "H -0.433 -2.029 -3.039", "H 2.217 -2.269 0.984", "H 0.871 -2.158 2.740", "H -0.124 -2.623 0.666", "H -2.312 -0.570 -0.912", "H -2.311 2.272 1.142", "H -1.007 3.053 1.282", "H 0.700 2.199 0.176", "H 0.575 1.586 1.559", "H -0.190 -0.270 2.785", "H -1.434 0.164 1.102"], "saddle 7": ["O 0.339 -1.930 -0.100", "Ge 1.206 -2.043 1.704", "Si 0.118 -0.053 2.694", "Si 2.444 1.576 -0.393", "O 1.183 -0.237 -1.602", "O 0.936 1.006 -0.863", "O -0.958 -0.065 -3.294", "O -1.777 1.264 -0.553", "O -2.351 -1.376 -0.114", "H -0.641 -1.798 -0.073", "H 0.035 -2.991 2.274", "H 0.760 1.244 2.309", "H 0.256 -0.104 4.188", "H -1.344 0.166 2.451", "H 3.116 0.607 0.500", "H 2.139 2.842 0.311", "H 3.281 1.825 -1.590", "H 0.767 -1.096 -0.823", "H -0.159 -0.146 -2.712", "H -1.604 0.390 -2.732", "H -0.793 1.243 -0.594", "H -1.989 1.806 0.222", "H -2.224 -0.408 -0.279", "H -2.740 -1.722 -0.931"], "held point 1": ["O 1.818 0.113 1.449", "Ge 1.205 -1.712 1.788", "Si -1.095 -1.147 2.419", "Si 0.915 -0.411 -2.136", "O 2.119 -2.483 -1.264", "O 2.337 -1.056 -1.470", "O -1.743 1.389 -3.153", "O -2.169 1.564 -0.432", "O 0.114 2.065 0.949", "H 2.386 0.061 0.665", "H 1.701 -1.769 3.311", "H -2.001 -0.930 1.247", "H -1.715 -2.286 3.171", "H -1.296 0.057 3.287", "H -0.212 -0.669 -1.220", "H 0.669 -1.025 -3.459", "H 1.260 1.022 -2.239", "H -1.331 1.711 0.080", "H -1.109 2.087 -3.375", "H -1.872 1.470 -2.176", "H -2.494 0.705 -0.120", "H -0.106 2.441 1.815", "H 1.870 -2.504 -0.285", "H 0.748 1.309 1.147"], "saddle 8": ["O -0.144 0.655 -2.368", "Ge -1.138 1.692 -0.935", "Si 0.592 3.436 -0.728", "Si 1.288 -1.239 0.246", "O 0.344 -3.027 2.045", "O 0.731 -1.627 1.934", "O 1.725 -0.613 -1.510", "O -1.640 -0.149 2.067", "O -2.376 -2.761 1.619", "H 0.131 1.208 -3.116", "H -1.954 2.531 -2.029", "H 1.751 3.009 0.116", "H 1.204 3.906 -2.012", "H 0.060 4.668 -0.062", "H 0.033 -1.739 -0.371", "H 2.450 -2.162 0.244", "H 1.479 0.141 0.774", "H -0.752 -0.577 2.116", "H 2.536 -0.082 -1.559", "H 0.824 0.045 -1.973", "H -1.611 0.373 1.235", "H -2.302 -1.780 1.710", "H -0.633 -2.998 1.873", "H -2.595 -2.909 0.686"]}, "notes_on_the_results": {"doubts": ["For saddle 1: the surface is so flat that the vibrations don't confirm it as a saddle."]}, "run_times": ["search by a learned potential (OrbMol-v2) plus a model of solvation (24 atoms): 671 s on 32 vCPUs (AMD EPYC).", "convergence of saddles, with the descents to their ends, by B3LYP-D4 in C-PCM water, in PySCF, 10 runs (24 atoms): 153 to 657 s each on 8 vCPUs (AMD EPYC, Intel Xeon).", "relaxation of the lowest candidates by B3LYP-D4 in C-PCM water, in PySCF, 8 runs (24 atoms): 46 to 1,028 s each on 8 vCPUs (AMD EPYC, Intel Xeon).", "vibrations by B3LYP-D4 in C-PCM water, in PySCF, 16 runs (13 to 24 atoms): 101 to 993 s each on 16 vCPUs (AMD EPYC, Intel Xeon).", "def2-TZVPD single points in PySCF, in four functionals in SMD water, and in ωB97M-V also in C-PCM and a vacuum, 21 runs (3 to 24 atoms): 18 to 989 s each on 4 vCPUs (AMD EPYC, Intel Xeon).", "search by a learned potential (OrbMol-v2) plus a model of solvation, 4 runs (12 to 13 atoms): 15 to 329 s each on 16 vCPUs (AMD EPYC).", "relaxation of the lowest candidates by B3LYP-D4 in C-PCM water, in PySCF, 6 runs (3 to 13 atoms): 17 to 219 s each on 4 vCPUs (AMD EPYC).", "vibrations by B3LYP-D4 in C-PCM water, in PySCF, 5 runs (3 to 12 atoms): 7 to 249 s each on 4 vCPUs (AMD EPYC).", "search by a learned potential (OrbMol-v2) plus a model of solvation, with no result as it stopped with an error: 42 s on 16 vCPUs (Intel Xeon).", "search by a learned potential (OrbMol-v2) plus a model of solvation, 2 runs (3 to 4 atoms): 10 to 60 s each on 4 vCPUs (AMD EPYC)."]}